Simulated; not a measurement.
{"film": "Mo3Si", "face": "Mo₃Si(110)", "precursor": "Mo((CH3)3CN)2(N(CH3)2)2", "co_reactants": ["SiH3Cl"], "about": "A calculated cycle of thermal atomic layer deposition (ALD), in growth on one face of the film itself, so it says nothing of nucleation on another material. Its values are calculated, and use a measurement only where they say so. The precursor and the process may never have been tried, and volatility wasn't calculated. * marks an adsorbed species, (g) a gas and (s) a solid. Formulas show which atoms are joined, and no multiple bonds.", "caveat": "In rev-vdW-DF2's tests of this slab with Cl, CO and an adatom, a finer k-mesh than the energies' moved an energy of adsorption by up to 0.008 eV (0.5%), a wider cell (where the site was the same) by 0.005 eV (0.3%), and more held layers by 0.05 eV (3.1%), where the percentages are of those energies' mean size.", "series": ["Thermal ALD on Mo₃Si(110) with SiH3Cl, in which the metal's precursor changes", "Thermal ALD on Mo₃Si(110) from Mo((CH3)3CN)2(N(CH3)2)2, in which the co-reactant changes", "Thermal ALD from Mo((CH3)3CN)2(N(CH3)2)2 and SiH3Cl, in which the film or its face changes"], "conditions": "Mo((CH3)3CN)2(N(CH3)2)2 at 10 Pa for 2 s, then SiH3Cl at 100 Pa for 10 s, each followed by 5 s in vacuum.", "method": {"slab": "The slab was cut from the crystal at rev-vdW-DF2's lattice (a = 4.891 Å), and is 6.7 Å thick, with its lowest 44% of atoms held and Si outermost. In rev-vdW-DF2 it had the lowest surface energy of 15 endings of 5 low-index faces that aren't polar, each in its smallest cell, at chemical potentials midway between those of the film's equilibria with its two neighbouring solids.", "dft": "Plane-wave PAW DFT in our DFT code. Each adsorbed fragment and each step was calculated alone on a slab about 11 to 14 Å wide. Learned potentials proposed poses and paths, and rev-vdW-DF2 gave the structures and the adsorbates' harmonic vibrations. r²SCAN+rVV10, optB88-vdW and RPBE are single points on those. optB88-vdW is close kin to rev-vdW-DF2, so their agreement shows little. RPBE has no dispersion, and can leave a molecule unbound on those structures, which acts as a false barrier to its landing, so its kinetics means little for bulky precursors.", "network": "The steps were listed by rule: the loss of each ligand, the scissions of small fragments, chosen transfers of H and of ligands, and the ways to volatile products. A step outside that list may be faster. A metal complex or silane that any of our cycles doses is taken only in the pose in which it lands, even where a step makes it on the face. Some have a form that is lower by 0.2 to about 2 eV, so such a step can be far too slow. A larger ligand breaks down only by the one or two routes that a rough search with the learned potential PET-MAD found easiest, and takes H in one order. That choice matters: for one Ru precursor, adding other cycles' carbon fragments cut the growth 7 to 600 times, and the precursor's own deposition thousands of times.", "rates": "Harmonic transition-state theory, on the adsorbates' own modes less a saddle's lowest, with those under 50 cm⁻¹ raised to that, and ideal gases with their full entropy. There's no tunnelling, and equivalent paths count once. Diffusion and a molecule's landing in its adsorbed state are assumed to have no barrier. An atom joins or leaves a solid, with no barrier, as a bare adatom. On a flat face a lone one usually lies well above the solid, so the last ligand may leave more easily at a real step or island. A metal atom can also do so with one of the face's O, as at a kink, and in a further run with one halogen. Either can give etching, which may or may not be real. Where DFT's layers of a compound film's own elements, or of Al or Zn, gather into islands, atoms also pass straight between those and the solids, which can speed etching as well as growth, though a step's values are a lone adatom's. Other atoms first have to leave theirs.", "simulation": "Our own mean-field rate equations, with 15 sites a nm² and nothing fitted to measurements, ran from the clean face for up to 100 cycles. Residues can go on building up for thousands, so even a growth that isn't marked as still changing may later fall, or stop. By-products never return, one with a metal, Si or B but no C or H leaves no faster than its vapour pressure in that functional allows (where it isn't also a reactant, and the calculated solids and 100 Pa of O2 can make it up; RPBE's is often many powers of ten above the others', and can give false etching), and the face keeps its structure. In a cycle, residues stay on top and block the face, and a solid that their chemical potentials favour is only noted. The precursor was also run by itself, on the steps that all its cycles on this face share, and once more with its metal's carbides, nitrides, oxides and phosphides free to grow and one atomic layer of the film within reach. Any carbon of its own can also become graphite, with no barrier, in a third such run, and in no other. In those three its own O, and its N except on a nitride, are crowded as its other fragments are. No other solid has a surface of its own, so the model can miss the growth of an oxide that ends a real window. The cycles ended sooner only where they repeated exactly, or were very slow to integrate. Any others are marked as still changing if their deposit varied by over 5% plus 0.005 atoms a nm² in the last 30, unless they swing. A swing's mean can depend on the time steps. The metal and each calculated compound of the film's two elements can grow, with no barrier to nucleation or to mixing, though a bare metal atom reaches a compound only through its pure solid, and one atomic layer of the earlier film can react in each cycle, or in the whole of a reactant's run by itself. Many windows rest on that depth. Si or B that nothing takes up stays adsorbed, so its dose limits itself by assumption. Bare foreign adatoms that are under 1e-20 a site name no solid, unless the face also holds islands of them, or bare carbon chains.", "crowding": "A fragment's binding weakens as in DFT's layers of it, or of one with the same two or more atoms other than H, and steeply beyond the densest, which a small cell can make too sharp for a large ligand. Any other, and NH3, is raised by the layer's spreading pressure times its van der Waals footprint, and if it's volatile by at most its binding. Any attraction in DFT's layers is left out, unless single atoms gather into islands. A gas with a calculated vapour pressure counts as volatile above 1e-4 Pa, a sharp switch that can itself start or stop the growth. Only this cycle's own layers lend their curves, so another cycle on this face may crowd the same fragment differently. A molecule that may lie on top of the layer takes almost no room, so one that evaporates slowly can pile up past a layer. A metal complex's saddle is raised as its reactants are, and any other by the mean of its two sides. There are no hydrogen bonds between unlike species, so NH3 and H2O are hindered too much. In 5678 of our rev-vdW-DF2 calculations of a fragment or a saddle in a layer of another, made after this rule was chosen, the mean rise was 0.52 eV, and 0.80 eV by this rule, whose mean error was 0.50 eV (77% of the rises' mean size). 40% of those layers were of O, CO, Cl or F, and 75% on pure metals. A full layer can jam, since a step's products need their whole size in it, which can give a false lack of growth. Growth can be very sensitive to those sizes: making one residue 7% smaller cut one cycle's a hundredfold, and giving fragments that differ only in H their own sizes, in place of one, moved some onsets by over 200 K, in several functionals alike. The model also assumes that H crowds only H, that bare metal atoms crowd only each other, that a co-reactant's own O, N, halogen, Si, B, Al or Zn species crowd only each other (but for O beside a halide or oxide precursor), and that all the rest crowd each other. In DFT's layers those groups do crowd each other. The assumption stands in for a real layer's defects and for reactions on top of it, so the groups' amounts can add up to more than a real face holds. One further run has a single group. Where a layer was calculated in two cells, and its lone fragment binds more strongly in the wider one than in the narrower, that gain is left out, as is any smaller repulsion."}, "checks_against_measurements": ["This model missed our pass mark against published processes (70% of each outcome right, and temperatures within 50 K, better than guessing their median and 75% in order). So did an earlier version, whose cases guided its changes. It ran at its own doses, on flat faces, and is fitted to no case, but wasn't built blind to any. Growth counted, self-limited or not, at any temperature that the paper tried, unless one foreign solid stayed favoured. The figures are rev-vdW-DF2's. Its new cases are too few for a pass. Of 6 processes that grew the metal, it grew it in 3, but all of those are just old cases with one more dose. In 6 that grew an oxide or a nitride, it grew no metal, but nothing else either. For 7 precursors, its temperatures of decomposition were a mean 219 K from the published ones (42% of the absolute temperature; +162 K with its sign), or 120 K (23%; +40 K) if their carbon can become graphite, against 85 K for guessing their median. Many of the published ones are only upper bounds, and one is disputed. On the old cases, which are no test of the changes, it grew the metal in 19 of the 24 that did (RPBE in 4, and rev-vdW-DF2 in 2 if every adsorbate crowds every other), and wrongly in 3 of the 11 that didn't. It was off by 78 K (16%; +58 K) in 18 lowest reported temperatures of growth, against 47 K for guessing, and by 267 K (50%; +255 K) in 8 of decomposition, or 126 K (24%; +37 K) with graphite, against 86 K. Temperatures outside 50 to 650 °C count as those ends, and without graphite 9 of the 15 precursors didn't decompose below 650 °C. Most of the processes that grew the metal burn the ligands of Ru, Rh or Ir, and none confirms the model's growth from a chloride, or of a silicide or an aluminide.", "Against the tabulated enthalpies of 26 whole reactions of 12 precursors (halides, carbonyls and RuO₄), for each molecule of precursor, the mean absolute error was 1.57 eV (47% of the mean size) in rev-vdW-DF2, 1.59 (47%) in r²SCAN+rVV10, 1.94 (57%) in optB88-vdW and 1.76 (52%) in RPBE. Every one was too far uphill in every method, so the methods' spread doesn't show this error. VASP repeated three of them in all but RPBE, and was a further 0.05 to 0.36 eV uphill (2% to 13% of the error). In rev-vdW-DF2, 93 differences between them of over 0.3 eV (5.1 on average) were 15% off, and 95% had the right sign. So rev-vdW-DF2 missed our pass mark (0.5 eV and 15%). For 3 that burn two precursors' ligands, the mean absolute error was 5.53 eV (8.9% of the mean size) in rev-vdW-DF2, 4.46 (7.1%) in r²SCAN+rVV10, 5.67 (9.1%) in optB88-vdW and 4.88 (7.8%) in RPBE. So rev-vdW-DF2 missed our pass mark (the same).", "Against 15 barriers of small molecules on Ru, Rh, Ir and NiAl, derived from measurements (three are those of functionals that match molecular beams, one of them RPBE), the mean absolute error was 0.41 eV (46% of the mean size) in rev-vdW-DF2, 0.50 (55%) in r²SCAN+rVV10, 0.35 (39%) in optB88-vdW and 0.16 (18%) in RPBE. On average rev-vdW-DF2 put the 7 from the gas 0.56 eV (77%) too low, the 5 splittings on the surface 0.29 eV (31%) too low and the 3 recombinations 0.28 eV (22%) too high. In rev-vdW-DF2, 29 differences between them of over 0.2 eV (0.87 on average) were 58% off, and 86% had the right sign. So rev-vdW-DF2 missed our pass mark (0.2 eV and 25%, with differences under 50% off and 85% right in sign). RPBE met it. Trends between faces are barely tested. No measured case had a halogen, a precursor or a large ligand, or was on Mo or a silicide.", "Against 9 binding energies of H, O and small molecules on Ru, Rh and Ir, derived from measurements, the mean absolute error was 0.33 eV (29% of the mean size) in rev-vdW-DF2, 0.49 (43%) in r²SCAN+rVV10, 0.33 (29%) in optB88-vdW and 0.29 (25%) in RPBE. In rev-vdW-DF2, all of them were too strong. RPBE's error is mostly that of NH₃ and two alkanes, which it binds too weakly or not at all. In rev-vdW-DF2, 7 differences between them of over 0.2 eV (0.61 on average) were 25% off, and 100% had the right sign. So rev-vdW-DF2 missed our pass mark (0.2 eV and 25%, with differences under 50% off and 85% right in sign). Trends between faces are barely tested. No measured case had a halogen, a precursor or a large ligand, or was on Mo or a compound."], "this_network": {"fragments": 102, "steps": {"with a saddle": 152, "with no saddle on their lowest proposed path": 1, "with an estimated top": 1, "dropped, since a fragment of theirs falls apart by itself": 1}, "layers": 19}, "how_steps_are_given": "Each functional's list is the reaction energy and the barrier (electronic, in eV), and log10 of the rate constant per second at 200, 300 and 400 °C. All are for the bare face, and count from reactants that lie apart, so crowding changes them. A rate is the constant times each reactant's coverage, and a landing's is for one site at its dose's pressure. The bonds and the prefactor are rev-vdW-DF2's, and the prefactor goes with the electronic barrier at 300 °C. The lists of fastest steps rank only scissions, chosen transfers and desorption, and not additions or most other reverse steps, which may be faster.", "cycle": {"simulation": "rev-vdW-DF2's at 250 °C", "outcome": "unlimited growth, off the film's composition, with solid Si3N4 favoured", "its last cycle's balance for each Mo atom, to two figures, without traces but with side reactions, which an endless supply of gas can make huge": "Mo((CH3)3CN)2(N(CH3)2)2(g) + 4 SiH3Cl(g) → MoSi2(s) + 2 CH3C(CH2)CH3(g) + 1.8 CH3NCH2(g) + 2 SiCl2(g) + 0.39 HCN(g) + 8.3 H2(g) + 0.89 N2(g)", "route": "One closed route along that cycle's net flows, for one unit of MoSi2. Others run beside it, so its net reaction needn't be the balance.", "net": {"reaction": "Mo((CH3)3CN)2(N(CH3)2)2(g) + 4 SiH3Cl(g) → MoSi2(s) + 2 CH3C(CH2)CH3(g) + 2 CH3NCH2(g) + 2 SiCl2(g) + 8 H2(g) + N2(g)", "electronic energy, and free energy at 200, 300 and 400 °C with each gas at 1 bar, in eV": {"rev-vdW-DF2": [4.78, -2.61, -3.93, -5.26], "r²SCAN+rVV10": [5.86, -1.53, -2.85, -4.18], "optB88-vdW": [5.32, -2.07, -3.39, -4.72], "RPBE": [3.78, -3.61, -4.93, -6.27]}, "agreement": "The functionals agree on the sign at 300 °C, where they differ by up to 2.08 eV, or 55% of its mean size.", "by_other_methods": {"about": "Enthalpy at 298 K, partly from measurement. The gases and the solid's free atoms are in each method, in Gaussians, with rev-vdW-DF2's vibrations. The atoms condense by their elements' measured enthalpies of sublimation (CRC Handbook, 2000), and a compound forms from its elements in rev-vdW-DF2. It has no spin–orbit coupling, whose lowering of a heavy atom would put deposition further downhill. No rate or simulation uses it. Against the tabulated enthalpies of 12 reductions of gaseous halides and oxides by H₂, the mean absolute error was 0.46 eV (20% of the mean size) in ωB97M-V, 0.55 (23%) in ωB97M(2) and 0.35 (15%) in CCSD(T). So ωB97M-V missed our pass mark (0.5 eV and 15%). On the 26 reactions by which the slabs' methods were checked, the mean absolute error was 0.72 eV (21% of the mean size) in ωB97M-V, 0.85 (25%) in ωB97M(2) and 0.32 (9.4%) in CCSD(T). On the 3 that burn ligands, the mean absolute error was 1.68 eV (2.7% of the mean size) in ωB97M-V, 1.68 (2.7%) in ωB97M(2) and 0.32 (2.1%) in CCSD(T) (on the 1 that gave a value). No scored case had Rh or Ir.", "enthalpy_at_25_°C_eV": {"ωB97M-V": 2.71, "ωB97M(2)": 3.72}}}, "doses": [{"dose": "Mo((CH3)3CN)2(N(CH3)2)2", "sum": "Mo((CH3)3CN)2(N(CH3)2)2(g) + 2 Si* → MoSi2(s) + 2 CH3C(CH2)CH3(g) + 2 CH3NCH2(g) + 2 H2(g) + 2 N*", "steps": [{"step": "Mo((CH3)3CN)2(N(CH3)2)2(g) → Mo((CH3)3CN)2(N(CH3)2)2*", "rev-vdW-DF2": [-3.22, 0.0, 3.7, 3.6, 3.6], "r²SCAN+rVV10": [-3.54, 0.0, 3.7, 3.6, 3.6], "optB88-vdW": [-3.31, 0.0, 3.7, 3.6, 3.6], "RPBE": [0.46, 0.46, -12.9, -11.8, -11.1]}, {"step": "Mo((CH3)3CN)2(N(CH3)2)2* → Mo((CH3)3CN)2(N(CH3)2)* + N(CH3)2*", "rev-vdW-DF2": [-0.65, 4.1, 5.8, 6.9], "r²SCAN+rVV10": [-0.68, 1.03, 2.2, 4.1, 5.5], "optB88-vdW": [-0.58, 0.79, 4.8, 6.3, 7.3], "RPBE": [-1.28, 0.41, 8.8, 9.6, 10.1], "log10_prefactor": 13.2}, {"step": "Mo((CH3)3CN)2(N(CH3)2)* → Mo((CH3)3CN)2* + N(CH3)2*", "rev-vdW-DF2": [-0.57, 0.49, 7.8, 8.6, 9.2], "r²SCAN+rVV10": [-0.5, 0.5, 7.6, 8.5, 9.1], "optB88-vdW": [-0.53, 0.55, 7.1, 8.1, 8.8], "RPBE": [-0.55, 0.84, 4.0, 5.5, 6.6], "log10_prefactor": 12.9}, {"step": "Mo((CH3)3CN)2* → Mo(CH3C(CH2)(CH3)N)((CH3)3CN)* + H*", "rev-vdW-DF2": [0.49, 0.99, 3.2, 4.8, 6.0], "r²SCAN+rVV10": [0.48, 1.06, 2.5, 4.2, 5.5], "optB88-vdW": [0.67, 1.11, 2.0, 3.8, 5.1], "RPBE": [0.77, 1.13, 1.8, 3.6, 4.9], "log10_prefactor": 13.6}, {"step": "Mo(CH3C(CH2)(CH3)N)((CH3)3CN)* → Mo((CH3)3CN)* + CH3C(CH2)(CH3)N*", "rev-vdW-DF2": [0.03, 0.96, 3.1, 4.9, 6.2], "r²SCAN+rVV10": [0.0, 1.02, 2.4, 4.3, 5.7], "optB88-vdW": [0.05, 0.92, 3.5, 5.3, 6.5], "RPBE": [0.24, 0.92, 3.5, 5.3, 6.5], "log10_prefactor": 13.3}, {"step": "Mo((CH3)3CN)* → Mo(CH3C(CH2)(CH3)N)* + H*", "rev-vdW-DF2": [0.54, 0.83, 5.3, 6.7, 7.6], "r²SCAN+rVV10": [0.55, 0.92, 4.4, 5.9, 6.9], "optB88-vdW": [0.66, 0.88, 4.8, 6.2, 7.2], "RPBE": [0.84, 4.2, 5.6, 6.6], "log10_prefactor": 13.9}, {"step": "Mo(CH3C(CH2)(CH3)N)* → Mo* + CH3C(CH2)(CH3)N*", "rev-vdW-DF2": [0.16, 0.8, 4.2, 5.8, 6.9], "r²SCAN+rVV10": [0.3, 0.94, 2.7, 4.5, 5.8], "optB88-vdW": [0.12, 0.72, 5.0, 6.4, 7.4], "RPBE": [0.05, 0.74, 4.9, 6.3, 7.3], "log10_prefactor": 12.8}, {"step": "CH3C(CH2)(CH3)N* → CH3C(CH2)CH3* + N*", "times": "2", "rev-vdW-DF2": [1.01, 1.09, 2.9, 4.9, 6.3], "r²SCAN+rVV10": [1.1, 1.17, 2.0, 4.2, 5.7], "optB88-vdW": [0.9, 1.02, 3.6, 5.5, 6.8], "RPBE": [0.75, 0.87, 5.3, 6.9, 8.0], "log10_prefactor": 14.5}, {"step": "CH3C(CH2)CH3* → CH3C(CH2)CH3(g)", "times": "2", "rev-vdW-DF2": [0.59, 0.59, 10.5, 11.4, 12.1], "r²SCAN+rVV10": [0.65, 0.65, 9.9, 10.9, 11.6], "optB88-vdW": [0.66, 0.66, 9.9, 10.9, 11.6], "RPBE": [-0.22, 0.0, 13.0, 13.1, 13.1], "log10_prefactor": 16.7}, {"step": "N(CH3)2* → CH3NCH2* + H*", "times": "2", "rev-vdW-DF2": [0.37, 0.94, 4.1, 5.6, 6.6], "r²SCAN+rVV10": [0.41, 1.01, 3.3, 5.0, 6.1], "optB88-vdW": [0.44, 1.02, 3.2, 4.9, 6.1], "RPBE": [0.55, 1.06, 2.8, 4.6, 5.8], "log10_prefactor": 13.9}, {"step": "CH3NCH2* → CH3NCH2(g)", "times": "2", "rev-vdW-DF2": [1.68, 1.68, 1.1, 4.0, 6.1], "r²SCAN+rVV10": [1.74, 1.74, 0.4, 3.5, 5.6], "optB88-vdW": [1.66, 1.66, 1.2, 4.1, 6.2], "RPBE": [0.68, 0.68, 11.7, 12.8, 13.1], "log10_prefactor": 18.8}, {"step": "2 H* → H2*", "times": "2", "rev-vdW-DF2": [-0.2, 0.04, 13.0, 13.1, 13.1], "r²SCAN+rVV10": [-0.16, 0.1, 13.0, 13.1, 13.1], "optB88-vdW": [-0.27, 0.0, 13.0, 13.1, 13.1], "RPBE": [-0.3, 0.0, 13.0, 13.1, 13.1], "log10_prefactor": 13.4}, {"step": "H2* → H2(g)", "times": "2", "rev-vdW-DF2": [0.38, 0.38, 11.6, 12.2, 12.5], "r²SCAN+rVV10": [0.45, 0.45, 10.9, 11.5, 12.0], "optB88-vdW": [0.32, 0.32, 12.2, 12.6, 12.9], "RPBE": [0.16, 0.16, 13.0, 13.1, 13.1], "log10_prefactor": 15.5}, {"step": "Mo* → Mo(s)", "reaction_energy_eV": {"rev-vdW-DF2": -1.19, "r²SCAN+rVV10": -1.27, "optB88-vdW": -1.19, "RPBE": -1.09}}, {"step": "1/2 Mo(s) + Si* → 1/2 MoSi2(s)", "times": "2", "reaction_energy_eV": {"rev-vdW-DF2": -0.33, "r²SCAN+rVV10": -0.4, "optB88-vdW": -0.3, "RPBE": -0.4}}]}, {"dose": "SiH3Cl", "sum": "4 SiH3Cl(g) + 2 N* → 2 SiCl2(g) + 6 H2(g) + N2(g) + 2 Si*", "steps": [{"step": "SiH3Cl(g) → SiH3Cl*", "times": "4", "rev-vdW-DF2": [-1.57, 0.0, 5.0, 5.0, 4.9], "r²SCAN+rVV10": [-1.69, 0.0, 5.0, 5.0, 4.9], "optB88-vdW": [-1.43, 0.0, 5.0, 5.0, 4.9], "RPBE": [-0.9, 0.0, 5.0, 5.0, 4.9]}, {"step": "SiH3Cl* → SiH2Cl* + H*", "times": "4", "rev-vdW-DF2": [0.25, 0.25, 10.6, 11.1, 11.5], "r²SCAN+rVV10": [0.32, 0.32, 9.9, 10.6, 11.0], "optB88-vdW": [0.27, 0.27, 10.5, 11.0, 11.4], "RPBE": [0.29, 0.29, 10.2, 10.8, 11.2], "log10_prefactor": 13.4}, {"step": "SiH2Cl* → SiHCl* + H*", "times": "4", "rev-vdW-DF2": [0.09, 0.12, 12.2, 12.3, 12.5], "r²SCAN+rVV10": [0.01, 0.02, 13.0, 13.1, 13.1], "optB88-vdW": [0.2, 0.22, 11.0, 11.4, 11.7], "RPBE": [0.14, 0.14, 11.6, 11.9, 12.1], "log10_prefactor": 13.4}, {"step": "SiHCl* → SiCl* + H*", "times": "4", "rev-vdW-DF2": [0.21, 0.21, 10.8, 11.3, 11.6], "r²SCAN+rVV10": [0.2, 0.2, 11.0, 11.4, 11.7], "optB88-vdW": [0.26, 0.26, 10.3, 10.8, 11.2], "RPBE": [0.26, 0.26, 10.3, 10.8, 11.2], "log10_prefactor": 13.1}, {"step": "SiCl* → Cl* + Si*", "times": "2", "rev-vdW-DF2": [-0.14, 0.24, 10.0, 10.4, 10.7], "r²SCAN+rVV10": [-0.07, 0.36, 8.7, 9.3, 9.8], "optB88-vdW": [-0.07, 0.27, 9.6, 10.1, 10.5], "RPBE": [0.12, 0.39, 8.4, 9.1, 9.6], "log10_prefactor": 12.5}, {"step": "SiCl* + Cl* → SiCl2*", "times": "2", "rev-vdW-DF2": [-0.01, 0.41, 8.0, 8.8, 9.3], "r²SCAN+rVV10": [0.02, 0.48, 7.3, 8.2, 8.8], "optB88-vdW": [-0.05, 0.39, 8.2, 9.0, 9.5], "RPBE": [0.03, 0.33, 8.8, 9.5, 9.9], "log10_prefactor": 12.4}, {"step": "SiCl2* → SiCl2(g)", "times": "2", "rev-vdW-DF2": [2.38, 2.38, -7.2, -3.0, -0.1], "r²SCAN+rVV10": [2.67, 2.67, -10.4, -5.6, -2.3], "optB88-vdW": [2.33, 2.33, -6.7, -2.6, 0.3], "RPBE": [1.65, 1.65, 0.5, 3.3, 5.3], "log10_prefactor": 17.9}, {"step": "2 H* → H2*", "times": "6", "values": "as above"}, {"step": "H2* → H2(g)", "times": "6", "values": "as above"}, {"step": "2 N* → N2*", "rev-vdW-DF2": [0.1, 1.23, -0.1, 2.2, 3.8], "r²SCAN+rVV10": [0.01, 1.28, -0.7, 1.7, 3.4], "optB88-vdW": [0.12, 1.29, -0.7, 1.7, 3.4], "RPBE": [-0.29, 1.35, -1.4, 1.1, 2.9], "log10_prefactor": 13.0}, {"step": "N2* → N2(g)", "rev-vdW-DF2": [0.64, 0.64, 9.3, 10.3, 11.0], "r²SCAN+rVV10": [0.63, 0.63, 9.4, 10.4, 11.1], "optB88-vdW": [0.64, 0.64, 9.3, 10.3, 11.0], "RPBE": [0.2, 0.2, 13.0, 13.1, 13.1], "log10_prefactor": 15.9}]}]}, "competing_reactions": {"fastest_steps_of_each_reactant_and_ligand": {"Mo((CH3)3CN)2(N(CH3)2)2*": [{"step": "Mo((CH3)3CN)2(N(CH3)2)2* → Mo((CH3)3CN)2(CH3NCH2)(N(CH3)2)* + H*", "rev-vdW-DF2": [0.41, 0.92, 4.3, 5.9, 6.9], "r²SCAN+rVV10": [0.53, 1.04, 3.0, 4.7, 6.0], "optB88-vdW": [0.48, 0.99, 3.5, 5.2, 6.4], "RPBE": [0.16, 0.63, 7.3, 8.3, 9.1], "log10_prefactor": 13.9}, {"step": "Mo((CH3)3CN)2(N(CH3)2)2* → Mo((CH3)3CN)2(N(CH3)2)* + N(CH3)2*", "values": "as above"}, {"step": "Mo((CH3)3CN)2(N(CH3)2)2* + H* → Mo((CH3)3CN)2(N(CH3)2)* + HN(CH3)2*", "rev-vdW-DF2": [-0.86, 1.26, 1.4, 3.7, 5.3], "r²SCAN+rVV10": [-0.92, 1.41, -0.2, 2.4, 4.2], "optB88-vdW": [-0.86, 1.3, 1.0, 3.3, 5.0], "RPBE": [-1.69, 0.8, 6.3, 7.7, 8.8], "log10_prefactor": 14.8}, {"step": "Mo((CH3)3CN)2(N(CH3)2)2* → Mo((CH3)3CN)2(N(CH3)2)2(g)", "rev-vdW-DF2": [3.22, 3.22, -9.7, -3.8, 0.3], "r²SCAN+rVV10": [3.54, 3.54, -13.0, -6.6, -2.1], "optB88-vdW": [3.31, 3.31, -10.6, -4.6, -0.4], "RPBE": [-0.46, 0.0, 13.0, 13.1, 13.1], "log10_prefactor": 24.5}], "SiH3Cl*": [{"step": "SiH3Cl* → SiH2Cl* + H*", "values": "as above"}, {"step": "SiH3Cl* → SiH3* + Cl*", "rev-vdW-DF2": [0.08, 0.22, 10.4, 10.8, 11.0], "r²SCAN+rVV10": [0.09, 0.23, 10.2, 10.6, 10.9], "optB88-vdW": [0.13, 0.24, 10.1, 10.6, 10.9], "RPBE": [0.23, 0.29, 9.6, 10.1, 10.5], "log10_prefactor": 12.7}, {"step": "SiH3Cl* → SiH3Cl(g)", "rev-vdW-DF2": [1.57, 1.57, 0.6, 3.4, 5.3], "r²SCAN+rVV10": [1.69, 1.69, -0.7, 2.4, 4.5], "optB88-vdW": [1.43, 1.43, 2.0, 4.6, 6.4], "RPBE": [0.9, 0.9, 7.8, 9.3, 10.4], "log10_prefactor": 17.2}], "(CH3)3CN*": [{"step": "(CH3)3CN* → CH3C(CH2)(CH3)N* + H*", "rev-vdW-DF2": [0.27, 1.34, -0.4, 1.8, 3.4], "r²SCAN+rVV10": [0.25, 1.39, -1.0, 1.4, 3.0], "optB88-vdW": [0.37, 1.42, -1.3, 1.1, 2.8], "RPBE": [0.46, 1.47, -1.8, 0.7, 2.4], "log10_prefactor": 13.6}], "N(CH3)2*": [{"step": "N(CH3)2* → CH3NCH2* + H*", "values": "as above"}]}, "the_precursor_alone": {"about": "One dose and purge of the precursor on the clean face at 400 °C, in rev-vdW-DF2's simulation.", "gases_given_off_less_taken_up_per_nm2": {"H2(g)": 290, "CH3C(CH2)CH3(g)": 190, "HCN(g)": 140, "CH3NCH2(g)": 120, "Mo((CH3)3CN)2(N(CH3)2)2(g)": -94, "N2(g)": 59, "CH3CCH(g)": 0.0078}, "left_on_each_nm2": {"C2*": 1.5, "N*": 0.71, "C*": 0.075}, "one_of_its_routes": "Mo((CH3)3CN)2(N(CH3)2)2(g) → Mo(s) + 2 CH3C(CH2)CH3(g) + 2 CH3NCH2(g) + 2 H2(g) + N2(g)", "steps": [{"step": "Mo((CH3)3CN)2(N(CH3)2)2(g) → Mo((CH3)3CN)2(N(CH3)2)2*", "values": "as above"}, {"step": "Mo((CH3)3CN)2(N(CH3)2)2* → Mo((CH3)3CN)2(CH3NCH2)(N(CH3)2)* + H*", "values": "as above"}, {"step": "Mo((CH3)3CN)2(CH3NCH2)(N(CH3)2)* → Mo((CH3)3CN)2(N(CH3)2)* + CH3NCH2*", "rev-vdW-DF2": [-0.69, 0.36, 9.4, 10.1, 10.5], "r²SCAN+rVV10": [-0.8, 0.38, 9.2, 9.9, 10.4], "optB88-vdW": [-0.61, 0.37, 9.4, 10.0, 10.5], "RPBE": [-0.89, 0.3, 10.1, 10.7, 11.0], "log10_prefactor": 13.3}, {"step": "Mo((CH3)3CN)2(N(CH3)2)* → Mo((CH3)3CN)2* + N(CH3)2*", "values": "as above"}, {"step": "Mo((CH3)3CN)2* → Mo(CH3C(CH2)(CH3)N)((CH3)3CN)* + H*", "values": "as above"}, {"step": "Mo(CH3C(CH2)(CH3)N)((CH3)3CN)* → Mo((CH3)3CN)* + CH3C(CH2)(CH3)N*", "values": "as above"}, {"step": "Mo((CH3)3CN)* → Mo(CH3C(CH2)(CH3)N)* + H*", "values": "as above"}, {"step": "Mo(CH3C(CH2)(CH3)N)* → Mo* + CH3C(CH2)(CH3)N*", "values": "as above"}, {"step": "CH3C(CH2)(CH3)N* → CH3C(CH2)CH3* + N*", "times": "2", "values": "as above"}, {"step": "CH3C(CH2)CH3* → CH3C(CH2)CH3(g)", "times": "2", "values": "as above"}, {"step": "N(CH3)2* → CH3NCH2* + H*", "values": "as above"}, {"step": "CH3NCH2* → CH3NCH2(g)", "times": "2", "values": "as above"}, {"step": "2 H* → H2*", "times": "2", "values": "as above"}, {"step": "H2* → H2(g)", "times": "2", "values": "as above"}, {"step": "2 N* → N2*", "values": "as above"}, {"step": "N2* → N2(g)", "values": "as above"}, {"step": "Mo* → Mo(s)", "values": "as above"}]}, "by_thermodynamics": {"about": "Each reactant's most favourable overall reaction by itself or with the film, whatever its rate, among the calculated solids and this network's gases, by rev-vdW-DF2's free energy at 300 °C.", "Mo((CH3)3CN)2(N(CH3)2)2": {"reaction": "27/2 Mo3Si(s) + Mo((CH3)3CN)2(N(CH3)2)2(g) → 7/2 Mo5Si3(s) + Si3N4(s) + 12 Mo2C(s) + 15 H2(g)", "electronic energy, and free energy at 200, 300 and 400 °C with each gas at 1 bar, in eV": {"rev-vdW-DF2": [-3.85, -14.81, -16.38, -17.98], "r²SCAN+rVV10": [-1.85, -12.81, -14.37, -15.98], "optB88-vdW": [-4.35, -15.3, -16.87, -18.48], "RPBE": [0.75, -10.21, -11.78, -13.39]}, "agreement": "The functionals agree on the sign at 300 °C, where they differ by up to 5.09 eV, or 34% of its mean size."}, "SiH3Cl": {"reaction": "15/16 Mo3Si(s) + SiH3Cl(g) → 9/16 Mo5Si3(s) + 1/4 SiCl4(g) + 3/2 H2(g)", "electronic energy, and free energy at 200, 300 and 400 °C with each gas at 1 bar, in eV": {"rev-vdW-DF2": [-0.74, -1.08, -1.14, -1.2], "r²SCAN+rVV10": [-0.75, -1.09, -1.15, -1.21], "optB88-vdW": [-0.6, -0.94, -1.0, -1.06], "RPBE": [-0.57, -0.91, -0.97, -1.04]}, "agreement": "The functionals agree on the sign at 300 °C, where they differ by up to 0.18 eV, or 17% of its mean size."}}, "decomposition_in_the_gas": {"method": "Single points in Gaussian bases in our DFT code, on PBE0-D3(BJ) structures, for the single steps that a search with the learned potential OrbMol-v2 found likeliest. Saddles have transition-state theory's rates, and bonds that break without one a ceiling, from rejoining at every collision. The rates are for 10 Pa of the vapour in 100 Pa of N2, and are forward ones alone, so less is lost where the products rejoin. Surfaces, chains and routes of several steps aren't counted, and can be far faster. Against 5 measured rates of silanes' and aluminium alkyls' eliminations at high pressure, the rates were off by a mean factor of 18.1 in ωB97M-V, 19.8 in PBE0-D3(BJ) and 86.0 in r²SCAN-D4. As free-energy barriers, in ωB97M-V, 8 differences between them of over 0.2 eV (0.68 on average) were 29% off, and 100% had the right sign. So ωB97M-V missed our pass mark (tenfold, with differences under 50% off and 85% right in sign). No transition metal's rate was checked, nor the slowing at low pressure. These rates aren't in the simulation.", "Mo((CH3)3CN)2(N(CH3)2)2": {"fastest_at_400_°C": "Mo((CH3)3CN)2(N(CH3)2)2 → Mo(CH3C(CH3)N)((CH3)3CN)(N(CH3)2)2 + CH3", "log10 of a ceiling on the calculated channels' forward rate per second at 200, 300 and 400 °C": {"ωB97M-V": [-6.4, -2.9, 0.1], "PBE0-D3(BJ)": [-5.2, -2.0, 0.5], "r²SCAN-D4": [-5.2, -1.6, 1.5], "ωB97M(2)": [-6.3, -3.0, -0.6]}}, "SiH3Cl": {"fastest_at_400_°C": "SiH3Cl → SiHCl + H2", "log10 of the calculated channels' forward rate per second at 200, 300 and 400 °C": {"ωB97M-V": [-16.1, -11.2, -7.7], "PBE0-D3(BJ)": [-14.9, -10.2, -6.9], "r²SCAN-D4": [-14.4, -9.8, -6.6], "ωB97M(2)": [-17.2, -12.1, -8.5], "CCSD(T)": [-16.5, -11.5, -8.0]}}}}, "simulated_growth": {"about": "Simulated every 25 °C. Growth is the metal's atoms a nm² in the last cycle, and counts from 0.15. It's unlimited, as in chemical vapour deposition, if it's over 30 or if a dose of the precursor by itself still deposits over a quarter as much after 200 to 1,900 s of it, on the shared steps, which lack any traps or routes that this cycle's add. That deposit may then still be changing, by tenfold or more. What one reactant deposits otherwise is named at about that share, and etching is a net loss of the metal. Such rates assume an endless supply of gas. Self-limited growth needn't be saturated, since the cycle may clear the residues that stop a reactant by itself. A window is where growth is self-limited, the metal's share of the deposit is within 9 at.% of the film's, the precursor doesn't go on depositing with its residues, and no foreign solid is named. One is named only if it's favoured at the end of every dose (in unlimited growth, of the precursor's), among the elements and the incomplete set of compounds, nearly all binary, that were calculated. The face also has to hold over one atom a nm² of each of its foreign elements, even if only in whole ligands, so a solid may be favoured within a window too. Of several, the one that gains most for each of its atoms is named, though another may be more stable. All four functionals put every checked deposition from a halide, a carbonyl or RuO4 too far uphill, by about half of its enthalpy's mean size, so a lack of growth, or etching, may be false even where they agree.", "doubt": "Any metal from the precursor by itself grows at this compound face's rates, though it would soon cover the face, so such growth may be false. The precursor's carbon has no sink in the model's main runs, so any that stays shuts the face, and limits the growth by assumption. A lack of deposition by the precursor alone, or a window's upper end, is therefore no sign that it's stable. In the other limit, if its carbon can also become graphite with no barrier, which may be too easy, the precursor alone first goes on depositing at 250 °C in rev-vdW-DF2. Only bare C atoms and chains become graphite, so any other fragments can jam the face, and delay that by over 100 K. Near or below the simulated amounts of N*, DFT's layers rebuild the face or react, so their saturation is unsure, and a real face may go on reacting.", "rev-vdW-DF2": {"outcomes": {"50 to 225 °C": "no growth of Mo3Si, with solid Si3N4 favoured", "250 °C": "unlimited growth, off the film's composition, with solid Si3N4 favoured", "275 to 350 °C": "unlimited growth, off the film's composition, with solid Si3N4 favoured; the precursor by itself deposits more if its residues can form MoN", "375 to 425 °C": "unlimited growth, off the film's composition, with solid C favoured; the precursor by itself deposits more if its residues can form MoN", "450 to 650 °C": "unlimited growth, off the film's composition, with solid C favoured; the precursor by itself deposits more if its residues can form MoC"}, "°C": [100, 150, 200, 250, 300, 350, 400], "Mo in a cycle": [0, 0, 0.0055, 0.2, 0.86, 3.6, 87], "Si in a cycle": [0, 0, 0.011, 0.41, 1.7, 7.3, 170], "Mo from the precursor alone, with no sink for its carbon": [0.03, 0, 0, 0.087, 0.64, 5.3, 88], "the same if its residues can form solids": [0.019, 0, 0, 0.0056, 1.9, 18, 150], "Mo from the precursor alone, if its residues can form solids, and its carbon graphite, with no barrier": [0.024, 0, 0, 0.22, 4.8, 51, 450], "still_changing_in_the_last_cycle": "75 °C", "earlier_cycles_that_did_grow_where_the_last_doesn't,_if_ten_or_more": {"75 °C": 10}, "C left in broken ligands by its first dose": [3.0, 4.0, 3.4, 5.2, 6.1, 5.1, 3.0], "at_225_°C_where_the_cycles_give_no_growth": {"left_on_each_nm2": {"Si*": 18, "N*": 12, "C2*": 2.0}, "most_limiting_step": "2 N* → N2*, in the dose and purge of SiH3Cl. Its barrier on the bare face is 1.23 eV. Made ten times faster both ways, it raises the growth a few cycles later from 0.038 to 0.26, the most of 26 tried that pile up no residue. Over the last 20 of 200 more cycles the mean growth is 0.17 with that haste, and 0.043 without."}}, "r²SCAN+rVV10": {"outcomes": {"50 to 325 °C": "no growth of Mo3Si, with solid Si3N4 favoured", "350 to 500 °C": "unlimited growth, off the film's composition, with solid Si3N4 favoured; the precursor by itself deposits more if its residues can form MoN", "525 to 550 °C": "unlimited growth, off the film's composition, with solid C favoured; the precursor by itself deposits more if its residues can form MoN", "575 to 650 °C": "unlimited growth, off the film's composition, with solid C favoured; the precursor by itself deposits more if its residues can form MoC"}, "°C": [100, 150, 200, 250, 300, 350, 400], "Mo in a cycle": [0.0089, 0, 0, 0, 0.022, 0.44, 1.6], "Si in a cycle": [0.018, 0, 0, 0, 0.044, 0.88, 3.2], "Mo from the precursor alone, with no sink for its carbon": [0.026, 0, 0, 0, 0, 0.18, 1.1], "the same if its residues can form solids": [0.027, 0, 0, 0, 0, 0.33, 2.8], "Mo from the precursor alone, if its residues can form solids, and its carbon graphite, with no barrier": [0.027, 0, 0, 0, 0, 0.4, 5.1], "still_changing_in_the_last_cycle": "100 and 325 °C", "C left in broken ligands by its first dose": [6.0, 1.4, 1.2, 2.8, 4.7, 5.9, 6.3], "at_325_°C_where_the_cycles_give_no_growth": {"left_on_each_nm2": {"Si*": 20, "N*": 14, "C2*": 1.4}, "most_limiting_step": "2 N* → N2*, in the dose and purge of SiH3Cl. Its barrier on the bare face is 1.28 eV. Made ten times faster both ways, it raises the growth a few cycles later from 0.13 to 0.6, the most of 31 tried that pile up no residue. Over the last 20 of 200 more cycles the mean growth is 0.4 with that haste, and 0.14 without."}}, "optB88-vdW": {"outcomes": {"50 to 250 °C": "no growth of Mo3Si, with solid Si3N4 favoured", "275 °C": "unlimited growth, off the film's composition, with solid Si3N4 favoured", "300 to 500 °C": "unlimited growth, off the film's composition, with solid Si3N4 favoured; the precursor by itself deposits more if its residues can form MoN", "525 to 575 °C": "unlimited growth, off the film's composition, with solid C favoured; the precursor by itself deposits more if its residues can form MoN", "600 to 650 °C": "unlimited growth, off the film's composition, with solid C favoured"}, "°C": [100, 150, 200, 250, 300, 350, 400], "Mo in a cycle": [0, 0, 0, 0.031, 0.71, 4.5, 23], "Si in a cycle": [0, 0, 0, 0.062, 1.4, 8.9, 46], "Mo from the precursor alone, with no sink for its carbon": [0.022, 0, 0, 0.0095, 0.26, 2.7, 22], "the same if its residues can form solids": [0.019, 0, 0, 0, 0.51, 5.6, 41], "Mo from the precursor alone, if its residues can form solids, and its carbon graphite, with no barrier": [0.026, 0, 0, 0.021, 0.53, 8.1, 57], "earlier_cycles_that_did_grow_where_the_last_doesn't,_if_ten_or_more": {"100 °C": 11}, "C left in broken ligands by its first dose": [0.86, 2.9, 0.43, 1.2, 2.9, 3.9, 1.0], "at_250_°C_where_the_cycles_give_no_growth": {"left_on_each_nm2": {"Si*": 18, "N*": 16, "C2*": 0.47}, "most_limiting_step": "2 N* → N2*, in the dose and purge of SiH3Cl. Its barrier on the bare face is 1.29 eV. Made ten times faster both ways, it raises the growth a few cycles later from 0.031 to 0.23, the most of 27 tried that pile up no residue. Over the last 20 of 200 more cycles the mean growth is 0.23 with that haste, and 0.031 without."}}, "RPBE": {"outcomes": {"50 to 650 °C": "no growth of Mo3Si"}, "°C": [100, 150, 200, 250, 300, 350, 400], "Mo in a cycle": [0, 0, 0, 0, 0, 0, 0], "Si in a cycle": [0, 0, 0, 0, 0, 0, 0], "Mo from the precursor alone, with no sink for its carbon": [0, 0, 0, 0, 0, 0, 0], "Mo from the precursor alone, if its residues can form solids, and its carbon graphite, with no barrier": [0, 0, 0, 0, 0, 0, 0], "C left in broken ligands by its first dose": [0, 0, 0, 0, 0, 0, 0], "at_400_°C_where_the_cycles_give_no_growth": {"left_on_each_nm2": {"Si*": 18}}}, "rev-vdW-DF2, if every adsorbate crowds every other": {"50 to 200 °C": "no growth of Mo3Si, with solid Si3N4 favoured", "225 °C": "no growth of Mo3Si", "250 to 500 °C": "no growth of Mo3Si; the precursor by itself deposits more if its residues can form MoN", "525 to 600 °C": "no growth of Mo3Si; the precursor by itself deposits more if its residues can form MoC", "625 to 650 °C": "no growth of Mo3Si"}, "rev-vdW-DF2, if a metal atom can join or leave the film with one halogen, as at a kink": {"50 to 225 °C": "no growth of Mo3Si, with solid Si3N4 favoured", "250 °C": "unlimited growth, off the film's composition, with solid Si3N4 favoured", "275 to 350 °C": "unlimited growth, off the film's composition, with solid Si3N4 favoured; the precursor by itself deposits more if its residues can form MoN", "375 to 425 °C": "unlimited growth, off the film's composition, with solid C favoured; the precursor by itself deposits more if its residues can form MoN", "450 to 650 °C": "unlimited growth, off the film's composition, with solid C favoured; the precursor by itself deposits more if its residues can form MoC"}}, "one_simulated_cycle": {"about": "Cycle 100 of rev-vdW-DF2's simulation at 250 °C, on each nm². Only the largest amounts are given.", "doses": [{"dose": "Mo((CH3)3CN)2(N(CH3)2)2", "gases_given_off_less_taken_up": {"H2(g)": 0.47, "CH3C(CH2)CH3(g)": 0.41, "CH3NCH2(g)": 0.37, "Mo((CH3)3CN)2(N(CH3)2)2(g)": -0.2, "N2(g)": 0.061, "HCN(g)": 0.055}, "left_after_its_purge": {"Si*": 18, "N*": 12, "C2*": 2.0}, "change_in_solids": {"MoSi2(s)": 0.2}}, {"dose": "SiH3Cl", "gases_given_off_less_taken_up": {"H2(g)": 1.2, "SiH3Cl(g)": -0.81, "SiCl2(g)": 0.41, "N2(g)": 0.12, "HCN(g)": 0.025}, "left_after_its_purge": {"Si*": 18, "N*": 12, "C2*": 2.0}, "change_in_solids": {}}]}, "simulated_window_up_to_400_°C": {"rev-vdW-DF2": "none", "r²SCAN+rVV10": "none", "optB88-vdW": "none", "RPBE": "none", "agreement": "No functional has one.", "rev-vdW-DF2, if every adsorbate crowds every other": "none", "rev-vdW-DF2, if a metal atom can join or leave the film with one halogen, as at a kink": "none"}}